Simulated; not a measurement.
{"subject": "A step of wet etching: the Ga–As bond of Ga(OH)₂(H₂O)–AsH₂, attacked in water by H₃O⁺ (hydrolysis), with 1 further water molecule", "context": "The cluster is a free molecule that stands for one site of GaAs, with no lattice to hold it. A metal starts with at most four neighbours here, fewer than it has in many solids, and so may react far more easily than its film. Its levels include its uptake of water, which is taken to be fast, so they aren't like for like with a nonmetal's. It can take up only the case's own few waters, which it shares with any second metal, so it may still have too few. The etchant is met in acid baths. Clusters and etchants are crossed systematically, so this needn't be a workable etch, and one step's rate isn't a film's etch rate.", "cluster_smiles": "[OH][Ga:1]([OH])(<-[OH2])[AsH2:2]", "etchant_smiles": "[OH3+:3]", "numbered_atoms": "1 is the centre, 2 leaves it, and 3 or an atom like it attacks. Protons on N, O, S and halogens are free to move, so the names are of the starting forms.", "total_charge": 1, "method": {"search": "A learned potential (OrbMol-v2), with a correction for the solvent that we fitted to DFT, searched at random for the complexes, intermediates and saddles, with protons passing directly or by way of the other molecules. It kept only paths on which the named etchant breaks the named bond, though a water may bind the centre too, and which leave the cluster's other bonds whole. So an attack by another of the molecules, on another bond or on a capping group may be faster. Most of that search ran on a quicker network that we taught to copy the potential, which then refined the lowest. A second search tried more of the waters on each metal, and other ways of sharing them and their protons, at the minima and saddles of the likelier paths, and a third did so again at those that then seemed to decide the barrier. DFT converged those that seemed clearly lower, and ωB97M-V chose among them. B3LYP-D4 binds each of a metal's ligands about 10 kJ/mol more weakly than ωB97M-V. That, and its liking for H₃O⁺, were then allowed for in choosing those forms, the paths and the side wells. All structures are closed shells, so no path by way of radicals, or of the solid's own electrons and holes, was searched.", "structures_and_vibrations": "B3LYP-D4 in PySCF, in a C-PCM continuum of water with SMD's radii (but at least 2 Å for metals), then converged the lowest candidates, followed each saddle downhill to both its ends by relaxations in short steps, and gave the vibrations, by differences of its forces. Its basis is def2-SVP on H to F, and def2-TZVP on heavier atoms without the main groups' f functions, with diffuse functions on N, chalcogens and halogens. Every structure, vibration and energy here is from DFT or beyond. ", "energies": "Final energies are single points by PySCF, in the def2-TZVPD basis with density fitting, in SMD's continuum of water at 25 °C, with SMD18's radii for Br and I and at least 2 Å for each metal. Elements past Kr have def2's scalar-relativistic core potentials, and there is no other relativity, no spin–orbit coupling and no counterpoise correction. The second continuum is C-PCM, with 1.2 times the van der Waals radii (1.32 Å for H, and at least 2.4 Å for metals) and no surface tensions. The values in a vacuum are on the same structures. There most ions with two or more negative charges don't bind their last electrons, which only the basis holds in. CCSD(T) is a composite estimate of its basis limit in a vacuum, with ωB97M-V's solvation energy added: Hartree–Fock in quadruple zeta, MP2's correlation extrapolated from triple and quadruple zeta (both by PySCF), and Psi4's DLPNO-CCSD(T) less its local MP2 in triple zeta, with its normal cut-offs, but for a tight one on pairs and looser ones on triples. The bases are jun-cc-pV(n+d)Z for H, B to F and Al to Cl, cc-pwCVnZ for the d block, and aug-cc-pwCVnZ less its highest diffuse shell for the heavier p block, with core potentials from Cu on. The d block's outer cores and the heavier p block's d shells are correlated, and other cores are frozen. On 14 small reactions of ours, the local approximation was 0.014 eV (0.6% of their mean size) from canonical CCSD(T) on average, and at most 0.04 eV (3%), and bound every complex a little too weakly.", "charges_and_bond_orders": "Charges, Wiberg's bond orders (both in intrinsic atomic orbitals) and frontier levels are ωB97M-V's in SMD. Atoms are numbered by their lines in that point's own structure, and angles are in degrees.", "free_energies": "A free energy adds to each method's energy the zero-point and thermal terms of a rigid rotor and harmonic oscillator, with Grimme's free-rotor entropy for soft modes, at 1 mol/L. Each state is the lowest arrangement that was found for it, with no symmetry number or entropy of conformers, so values are for one bond. Changes of conformer and of hydrogen bonds, the moves of protons away from an intermediate's centre or within the reactants' and products' complexes, and a metal's uptake of water are all taken to be fast.", "barriers_and_rates": "The barrier is the largest rise in free energy along the path, from the separate reactants, their complex, or any intermediate that is reached before that rise's top. B3LYP-D4, with estimated thermal terms, judges which minima off the path are so reached. But where such a minimum seemed deep enough to raise the barrier, and its way in lay within about 30 kJ/mol of that top, ωB97M-V at 25 °C settles it for all methods. Every method's barrier is along the path that is lowest by ωB97M-V, which needn't be its own lowest. Rates are Eyring's, with no tunnelling or recrossing. The continuum is that of pure water at 25 °C at every temperature, which is a rough stand-in for a hot or concentrated bath, and its own entropy is counted in the energy. Bringing molecules together costs a gas's entropy here, so a barrier from the separate reactants probably grows too fast with temperature, by roughly 15 kJ/mol in 100 K, and these rates give no reliable activation energy."}, "known_errors": "These calculations missed their check against measurements, in every method. On 31 measured rates of molecules in water, ωB97M-V's barriers are 13 kJ/mol (17%) off on average, which is over a hundredfold in rate. It orders 49 of 53 clearly different pairs of molecules' rates rightly, but its differences are about as far off as the measured ones are large. Against 19 etch rates of Si, Ge and their compounds, each taken as one site's barrier, it's 27 kJ/mol (30%) off, and orders only 16 of 21 clear pairs rightly, so it doesn't predict selectivities. Its 22 activation energies are 30 kJ/mol (51%) too low on average. No molecule tested an oxidation, fluoride's attack on Si, or any bond of Si or Ge but Si–O, and nothing tested HfO₂, ZrO₂, a low-k film or any III–V compound but AlN. For metals, ωB97M-V's barriers are 15 kJ/mol (29%) too low on average for eight exchanges on dissolved Al and Ga. Against nine etch rates of metals' oxides they are 44 (54%) too low, and order only 8 of 14 clear pairs rightly. The continuum alone hydrates a small ion too weakly, so with few waters the separate reactants lie too high, by tens of kJ/mol where there are none, and the levels above them are too low. The barrier can still be much higher, with so little water to carry a proton or hydrate the group that leaves. Water's own path also runs in such a bath, so a barrier above water's doesn't mean that this etchant slows the step. In our own tests, three new searches in place of the one, with an earlier and less thorough way of following them up, moved 102 barriers by 4 kJ/mol (6%) on average, 13 of them by over 10, and by at most 26. Converging and vibrating the structures again in a triple-zeta basis on every atom moved 21 smaller cases' barriers by 1.2 kJ/mol (1.4%) on average, and by at most 4. The forces leave out the grid's response. Adding it, on a finer grid, moved 34 structures' free energies by 0.3 kJ/mol on average (0.4% of a typical barrier), and by at most 3.", "separate_reactants": {"about": "The zero of every level is the cluster alone at 1 mol/L, and the etchant together with its waters at 1 mol/L, each in the continuum. Its metal has taken up no more water there, so the other levels include any that it then binds.", "cluster": {"centre": "Ga2", "centre's_charge": 1.08, "centre's_neighbours": [{"atoms": "Ga2–As5", "group": "AsH₂, which leaves", "length_ang": 2.428, "bond_order": 0.95, "charge": -0.14}, {"atoms": "Ga2–O1", "group": "OH", "length_ang": 1.856, "bond_order": 0.68, "charge": -0.94, "hydrogen_bonds_accepted": 0, "angle_from_the_leaving_atom": 122}, {"atoms": "Ga2–O3", "group": "OH₂", "length_ang": 2.097, "bond_order": 0.33, "charge": -0.68, "hydrogen_bonds_accepted": 0, "angle_from_the_leaving_atom": 106}, {"atoms": "Ga2–O4", "group": "OH", "length_ang": 1.854, "bond_order": 0.68, "charge": -0.94, "hydrogen_bonds_accepted": 0, "angle_from_the_leaving_atom": 123}], "highest_filled_eV": -8.891, "lowest_empty_eV": 0.555}, "etchant_with_its_waters": {"molecules": "H₃O⁺ + H₂O", "highest_filled_eV": -13.067}}, "mechanism": "hydrolysis, in which the metal's uptake of water isn't counted as a step of its own", "lowest_path_found": [{"point": "the reactants' complex", "molecules": "AsGaH₇O₃⁺ + 2 H₂O", "free_energy_at_25_C_kJ_per_mol": {"ωB97M-V": -24.7, "PBE0-D3(BJ)": -26.6, "r²SCAN-D4": -23.0, "LC-ωPBE-D3(BJ)": -18.7, "ωB97M-V in C-PCM": -35.5}, "energy_without_thermal_terms_by_ωB97M-V_kJ_per_mol": -92.8, "centre": "Ga2", "centre's_charge": 1.09, "centre's_neighbours": [{"atoms": "Ga2–As5", "group": "AsH₂, which leaves", "length_ang": 2.408, "bond_order": 1.03, "charge": -0.05}, {"atoms": "Ga2–O1", "group": "OH₂", "length_ang": 1.979, "bond_order": 0.43, "charge": -0.7, "hydrogen_bonds_accepted": 0, "angle_from_the_leaving_atom": 117}, {"atoms": "Ga2–O3", "group": "OH₂", "length_ang": 2.02, "bond_order": 0.4, "charge": -0.69, "hydrogen_bonds_accepted": 0, "angle_from_the_leaving_atom": 112}, {"atoms": "Ga2–O4", "group": "OH", "length_ang": 1.852, "bond_order": 0.69, "charge": -0.89, "hydrogen_bonds_accepted": 1, "angle_from_the_leaving_atom": 131}]}, {"point": "saddle 1", "what": "Between the two ends of its descents, H17 moves from O7 to As5.", "unstable_mode_per_cm": "1060i", "that_mode_mostly_changes": ["O7–H17", "As5–H17"], "free_energy_at_25_C_kJ_per_mol": {"ωB97M-V": 48.4, "PBE0-D3(BJ)": 35.1, "r²SCAN-D4": 38.0, "LC-ωPBE-D3(BJ)": 35.8, "ωB97M-V in C-PCM": 51.3}, "energy_without_thermal_terms_by_ωB97M-V_kJ_per_mol": -2.1, "centre": "Ga2", "centre's_charge": 1.17, "centre's_neighbours": [{"atoms": "Ga2–As5", "group": "AsH₃, which leaves", "length_ang": 2.43, "bond_order": 0.82, "charge": 0.11}, {"atoms": "Ga2–O1", "group": "OH", "length_ang": 1.84, "bond_order": 0.71, "charge": -0.93, "hydrogen_bonds_accepted": 0, "angle_from_the_leaving_atom": 122}, {"atoms": "Ga2–O3", "group": "OH", "length_ang": 1.841, "bond_order": 0.7, "charge": -0.94, "hydrogen_bonds_accepted": 0, "angle_from_the_leaving_atom": 119}, {"atoms": "Ga2–O4", "group": "OH₂", "length_ang": 2.024, "bond_order": 0.37, "charge": -0.7, "hydrogen_bonds_accepted": 0, "angle_from_the_leaving_atom": 104}], "other_changing_bonds": [{"atoms": "As5–H17", "length_ang": 1.722, "bond_order": 0.59}, {"atoms": "O7–H17", "length_ang": 1.302, "bond_order": 0.34}]}, {"point": "intermediate 1", "what": "an intermediate with the bond whole, and no new group other than water on the metal", "molecules": "AsGaH₇O₃⁺ + 2 H₂O", "free_energy_at_25_C_kJ_per_mol": {"ωB97M-V": 0.2, "PBE0-D3(BJ)": -4.9, "r²SCAN-D4": -0.8, "LC-ωPBE-D3(BJ)": -14.4, "ωB97M-V in C-PCM": 13.3}, "energy_without_thermal_terms_by_ωB97M-V_kJ_per_mol": -58.4, "centre": "Ga2", "centre's_charge": 1.24, "centre's_neighbours": [{"atoms": "Ga2–As5", "group": "AsH₃, which leaves", "length_ang": 2.468, "bond_order": 0.71, "charge": 0.41}, {"atoms": "Ga2–O1", "group": "OH₂", "length_ang": 1.957, "bond_order": 0.44, "charge": -0.71, "hydrogen_bonds_accepted": 0, "angle_from_the_leaving_atom": 104}, {"atoms": "Ga2–O3", "group": "OH", "length_ang": 1.826, "bond_order": 0.74, "charge": -0.92, "hydrogen_bonds_accepted": 0, "angle_from_the_leaving_atom": 116}, {"atoms": "Ga2–O4", "group": "OH", "length_ang": 1.841, "bond_order": 0.68, "charge": -0.88, "hydrogen_bonds_accepted": 1, "angle_from_the_leaving_atom": 112}]}, {"point": "saddle 2", "what": "Between the two ends of its descents, Ga2–As5 breaks.", "unstable_mode_per_cm": "12i", "that_mode_mostly_changes": ["Ga2–As5"], "free_energy_at_25_C_kJ_per_mol": {"ωB97M-V": 4.0, "PBE0-D3(BJ)": 14.4, "r²SCAN-D4": 11.5, "LC-ωPBE-D3(BJ)": 6.5, "ωB97M-V in C-PCM": 5.5}, "energy_without_thermal_terms_by_ωB97M-V_kJ_per_mol": -50.5, "centre": "Ga2", "centre's_charge": 1.4, "centre's_neighbours": [{"atoms": "Ga2–As5", "group": "AsH₃, which leaves", "length_ang": 3.572, "bond_order": 0.11, "charge": 0.14}, {"atoms": "Ga2–O1", "group": "OH", "length_ang": 1.81, "bond_order": 0.75, "charge": -0.92, "hydrogen_bonds_accepted": 0, "angle_from_the_leaving_atom": 86}, {"atoms": "Ga2–O3", "group": "OH", "length_ang": 1.812, "bond_order": 0.75, "charge": -0.91, "hydrogen_bonds_accepted": 0, "angle_from_the_leaving_atom": 78}, {"atoms": "Ga2–O4", "group": "OH₂", "length_ang": 1.968, "bond_order": 0.42, "charge": -0.68, "hydrogen_bonds_accepted": 0, "angle_from_the_leaving_atom": 73}, {"atoms": "Ga2–O7", "group": "OH₂", "length_ang": 1.968, "bond_order": 0.43, "charge": -0.68, "hydrogen_bonds_accepted": 0, "angle_from_the_leaving_atom": 164}], "other_imaginary_modes_counted_as_real_per_cm": ["47i"]}, {"point": "the products' complex", "molecules": "GaH₈O₅⁺ + AsH₃", "free_energy_at_25_C_kJ_per_mol": {"ωB97M-V": -10.3, "PBE0-D3(BJ)": 4.3, "r²SCAN-D4": -3.9, "LC-ωPBE-D3(BJ)": -7.0, "ωB97M-V in C-PCM": -5.1}, "energy_without_thermal_terms_by_ωB97M-V_kJ_per_mol": -62.9, "centre": "Ga2", "centre's_charge": 1.38, "centre's_neighbours": [{"atoms": "Ga2–As5", "group": "AsH₃, which leaves", "length_ang": 4.212, "bond_order": 0, "charge": 0.13}, {"atoms": "Ga2–O1", "group": "OH₂", "length_ang": 2.088, "bond_order": 0.33, "charge": -0.68, "hydrogen_bonds_accepted": 0}, {"atoms": "Ga2–O3", "group": "OH", "length_ang": 1.829, "bond_order": 0.71, "charge": -0.93, "hydrogen_bonds_accepted": 0}, {"atoms": "Ga2–O4", "group": "OH₂", "length_ang": 1.991, "bond_order": 0.39, "charge": -0.67, "hydrogen_bonds_accepted": 0}, {"atoms": "Ga2–O6", "group": "OH", "length_ang": 1.827, "bond_order": 0.72, "charge": -0.93, "hydrogen_bonds_accepted": 0}, {"atoms": "Ga2–O7", "group": "OH₂", "length_ang": 2.107, "bond_order": 0.33, "charge": -0.67, "hydrogen_bonds_accepted": 0}]}], "barrier": {"at_25_C_kJ_per_mol": {"ωB97M-V": 73.1, "PBE0-D3(BJ)": 61.7, "r²SCAN-D4": 61.0, "LC-ωPBE-D3(BJ)": 54.4, "ωB97M-V in C-PCM": 86.7}, "range_over_the_methods_kJ_per_mol": 32.3, "that_range_as_percent_of_ωB97M-V's_barrier": 44, "by_ωB97M-V_it_runs": "from the reactants' complex to saddle 1", "its_parts_by_ωB97M-V_kJ_per_mol": {"energy_in_a_vacuum": 196.3, "the_continuum": -105.7, "zero_point_energy": -16.1, "thermal_enthalpy": 0.7, "minus_T_times_entropy": -2.2}, "the_same_rise_by_the_structures'_B3LYP-D4_kJ_per_mol": 68.3}, "rates": [{"celsius": 25, "barrier_by_ωB97M-V_kJ_per_mol": 73.1, "log10_of_the_rate_per_second_with_1_mol_per_L_of_etchant": {"ωB97M-V": 0.0, "PBE0-D3(BJ)": 2.0, "r²SCAN-D4": 2.1, "LC-ωPBE-D3(BJ)": 3.3, "ωB97M-V in C-PCM": -2.4}}, {"celsius": 80, "barrier_by_ωB97M-V_kJ_per_mol": 72.6, "log10_of_the_rate_per_second_with_1_mol_per_L_of_etchant": {"ωB97M-V": 2.1, "PBE0-D3(BJ)": 3.8, "r²SCAN-D4": 3.9, "LC-ωPBE-D3(BJ)": 4.9, "ωB97M-V in C-PCM": 0.1}}, {"celsius": 160, "barrier_by_ωB97M-V_kJ_per_mol": 72.0, "log10_of_the_rate_per_second_with_1_mol_per_L_of_etchant": {"ωB97M-V": 4.3, "PBE0-D3(BJ)": 5.6, "r²SCAN-D4": 5.7, "LC-ωPBE-D3(BJ)": 6.0, "ωB97M-V in C-PCM": 2.6}}], "net_reaction": {"about": "That bond's reaction with the neutral reagent, between separate molecules in the continuum with no explicit water, each at 1 mol/L but for water, which is pure. Against eight measured equilibria, ωB97M-V's net reactions are 28 kJ/mol (109%) too favourable for the four in which HF replaces a borate's OH, and 6 (47%) off on average for the rest.", "smiles": "O + [OH][Ga]([OH])(<-[OH2])[AsH2] >> [AsH3] + [OH][Ga]([OH])([OH])<-[OH2]", "free_energy_at_25_C_kJ_per_mol": {"ωB97M-V": -3.9, "PBE0-D3(BJ)": 5.7, "r²SCAN-D4": -3.4, "LC-ωPBE-D3(BJ)": -3.9, "CCSD(T)": -2.5, "ωB97M-V in C-PCM": -4.3}, "energy_without_thermal_terms_by_ωB97M-V_kJ_per_mol": 14.1}, "starts_in_the_search": 10660, "doubts": ["Some of these results are doubtful; see the notes after them."], "series": ["Ga(OH)₂(H₂O) bound to an element of group V, in which what changes is the group that leaves", "M(OH)₂(H₂O)–AsH₂, in which what changes is the element M", "Ga(OH)₂(H₂O)–AsH₂ with each etchant"], "structures_ang": {"the separate cluster": ["O 1.204 1.830 0.206", "Ga 0.105 0.478 -0.433", "O -0.895 -0.061 1.330", "O -1.271 1.436 -1.225", "As 0.986 -1.588 -1.354", "H 2.050 1.479 0.519", "H -0.441 -0.756 1.840", "H -1.039 0.674 1.952", "H -1.886 0.853 -1.692", "H 1.527 -2.030 0.004", "H -0.340 -2.316 -1.146"], "the reactants' complex": ["O 0.644 -0.796 -1.250", "Ga 0.152 1.044 -0.709", "O -1.593 0.573 0.193", "O 1.176 1.108 0.833", "As -0.139 2.659 -2.472", "O 0.252 -2.518 0.624", "O -0.418 -0.482 2.326", "H 0.232 -1.108 -2.073", "H -2.217 0.028 -0.316", "H 1.443 2.010 1.065", "H -0.597 -0.361 3.271", "H 1.289 2.429 -2.959", "H -0.704 1.583 -3.397", "H 0.024 -1.927 1.381", "H 0.506 -1.520 -0.536", "H 1.062 -2.982 0.890", "H 0.297 0.156 2.073", "H -1.409 0.104 1.056"], "saddle 1": ["O -0.971 -2.645 -2.037", "Ga 0.060 -1.510 -1.020", "O 1.475 -2.496 -0.378", "O -1.090 -1.338 0.638", "As 0.457 0.793 -1.687", "O -0.284 0.589 2.324", "O 0.228 2.655 0.673", "H -1.599 -2.159 -2.591", "H 2.200 -1.930 -0.075", "H -2.036 -1.207 0.454", "H -0.818 -0.621 1.282", "H -0.488 1.062 -2.826", "H 1.771 0.787 -2.418", "H 1.094 3.051 0.879", "H -0.941 0.780 3.016", "H 0.065 1.957 1.369", "H 0.368 1.942 -0.407", "H 0.507 0.292 2.805"], "intermediate 1": ["O 0.789 1.530 -0.637", "Ga -0.841 0.508 -0.995", "O -1.884 1.491 -2.127", "O -0.087 -0.997 -1.739", "As -1.790 0.073 1.242", "O 2.301 0.294 0.989", "O 1.511 -2.126 0.132", "H 0.647 2.455 -0.371", "H -2.482 2.084 -1.648", "H -0.756 -1.613 -2.074", "H 0.928 -1.793 -0.602", "H -0.779 -0.391 2.241", "H -2.436 1.252 1.897", "H 2.069 -0.647 0.753", "H 1.418 1.090 0.059", "H 2.025 0.407 1.912", "H 2.213 -2.631 -0.305", "H -2.847 -0.986 1.273"], "saddle 2": ["O -1.001 -0.693 -2.084", "Ga 0.268 -0.312 -0.853", "O 1.599 0.916 -0.920", "O -0.596 -0.411 0.912", "As -1.503 2.751 -0.363", "O 1.075 -2.174 2.055", "O 1.281 -1.976 -0.580", "H -0.965 -0.088 -2.842", "H 1.240 1.815 -0.983", "H -0.080 -0.944 1.576", "H -0.824 0.455 1.298", "H -0.719 3.754 -1.200", "H -1.830 3.768 0.724", "H 1.837 -1.890 2.587", "H -2.805 2.989 -1.118", "H 0.732 -2.971 2.490", "H 0.964 -2.745 -1.086", "H 1.326 -2.244 0.385"], "the products' complex": ["O -2.651 0.371 0.839", "Ga -0.913 0.832 -0.221", "O -1.210 -0.573 -1.354", "O 0.049 0.313 1.443", "As 2.104 -2.052 0.348", "O -1.433 2.583 -0.246", "O 0.992 1.240 -1.026", "H -3.042 -0.493 0.622", "H -0.511 -0.662 -2.019", "H -0.526 -0.028 2.152", "H 1.612 0.489 -0.995", "H 3.438 -2.621 0.801", "H 1.488 -3.401 0.019", "H -3.368 1.023 0.751", "H 2.560 -1.776 -1.076", "H -0.793 3.147 -0.704", "H 0.743 -0.380 1.280", "H 1.460 1.987 -0.615"]}, "notes_on_the_results": {"doubts": ["For saddle 2: the surface is so flat that the vibrations don't confirm it as a saddle."]}, "run_times": ["search by a learned potential (OrbMol-v2) plus a model of solvation, 5 runs (7 to 18 atoms): 55 to 1,130 s each on 16 vCPUs (AMD EPYC, Intel Xeon).", "convergence of saddles, with the descents to their ends, by B3LYP-D4 in C-PCM water, in PySCF, 2 runs (18 atoms): 439 to 452 s each on 8 vCPUs (AMD EPYC).", "relaxation of the lowest candidates by B3LYP-D4 in C-PCM water, in PySCF, 4 runs (18 atoms): 215 to 307 s each on 8 vCPUs (AMD EPYC, Intel Xeon).", "vibrations by B3LYP-D4 in C-PCM water, in PySCF, 6 runs (18 atoms): 254 to 373 s each on 16 vCPUs (AMD EPYC, Intel Xeon).", "def2-TZVPD single points in PySCF, in four functionals in SMD water, and in ωB97M-V also in C-PCM and a vacuum, 11 runs (3 to 18 atoms): 18 to 406 s each on 4 vCPUs (AMD EPYC, Intel Xeon).", "relaxation of the lowest candidates by B3LYP-D4 in C-PCM water, in PySCF, 5 runs (3 to 11 atoms): 15 to 180 s each on 4 vCPUs (AMD EPYC).", "vibrations by B3LYP-D4 in C-PCM water, in PySCF, 5 runs (3 to 11 atoms): 7 to 272 s each on 4 vCPUs (AMD EPYC).", "search by a learned potential (OrbMol-v2) plus a model of solvation, 4 runs (3 to 10 atoms): 10 to 220 s each on 4 vCPUs (AMD EPYC)."]}